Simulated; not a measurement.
{"formula": "Er4Rh7Ge6", "space_group": "Im-3m", "property": "vacancy", "of": {"defect": "Rh vacancy", "site": ["Rh", "12d", 0.25, 0, 0.5], "charge": 0}, "method": {"name": "r²SCAN supercell, relaxed in a fixed cell", "program": "our DFT code", "known_error": "In 25 pure metals the vacancy's energy was 0.3 eV from the measured one on average and up to 1.1 eV off; no alloy or metallic compound was checked, and of magnetic compounds only two oxides, whose O vacancies were 0.3 and 0.9 eV too high."}, "notes": ["It is in a supercell of 68 atoms that repeats every 11.7 Å.", "The 4f electrons of Er are held in the core, so their moments are left out, and their number can't change beside a vacancy.", "In the compound the chemical potential of Rh is at most its element's, and wherever it is lower, the vacancy costs less by as much.", "An element's sites are numbered in the order in which the structure lists them.", "The remaining notes are on the crystal's structure and ground state.", "Er is calculated as trivalent, with its 4f electrons held in the core, so their moment and levels are left out. Its PAW file is pslibrary's, regenerated with an added f projector that was set by agreement with VASP."], "values": {"formation_energy_with_its_atom_put_in_its_element_eV": 2.16, "the_same_with_no_atom_moved_eV": 2.25, "element_as": "fcc Rh (space group Fm-3m)", "change_of_net_moment_without_4f_moments_muB": 0.0}, "structure": {"cell": {"a": 8.298}, "sites": [["Er", "8c", 0.25, 0.25, 0.25], ["Rh", "2a", 0, 0, 0], ["Rh", "12d", 0.25, 0, 0.5], ["Ge", "12e", 0.3209, 0, 0]], "relaxed_in": "r²SCAN", "starting_structure": "a calculated one from the Materials Project"}, "ground_state": {"method": "r²SCAN", "program": "our DFT code", "energy_above_hull_meV_per_atom": 0, "magnetic_order_without_4f_moments": "none"}, "notes_on_the_results": {"notes": ["Of the sites that DFT relaxed, the cheapest is Rh2.", "Relaxing moves the nearest atoms: 4 Ge by 0.02 Å outwards; 4 Er by 0.04 Å inwards; 4 Rh by 0.01 Å inwards.", "A learned potential (PET-OMat) gave DFT its first guesses, and found no other low minimum by pushing the atoms around this vacancy. Also relaxed: Rh1, 1.15 eV higher (its largest move is Ge's 0.08 Å). That comparison is only on the relaxation's coarser k-points."]}, "run_times": {"this_property": ["The learned potential PET-OMat, relaxations of a supercell with a vacancy (67 atoms, 2 defect positions): 27 s on 16 vCPUs (AMD EPYC).", "Our DFT code, r²SCAN relaxation in a fixed cell, 3 runs (16 k-points): from 19 s (67 atoms, 5 steps) to 38 s (68 atoms, 4 steps) on 16 vCPUs (AMD EPYC), summing to 92 s.", "Our DFT code, r²SCAN single point, 6 runs (67 atoms): from 20 s (16 k-points, spin-polarised) to 2.4 min (5×5×5 k-mesh) on 16 vCPUs (AMD EPYC), summing to 5.2 min.", "Our DFT code, r²SCAN single point, 3 runs: from 12 s (17 atoms, 4×4×4 k-mesh) to 32 s (67 atoms, 16 k-points) on 4 vCPUs (AMD EPYC), summing to 72 s.", "Together these used 2.0 vCPU-hours.", "Its runs, timed or not, include those on the perfect crystal, but not any shared ones behind its element's energy."]}}